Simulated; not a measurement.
{"formula": "Rb2NaPuCl6", "space_group": "P2_1/c", "property": "effective masses", "method": {"name": "r²SCAN+rVV10 without spin–orbit coupling or phonons, as the bare bands' conductivity masses, averaged over each edge's carriers at 300 K", "program": "The DFT code and BoltzTraP2 26.3.1"}, "notes": ["A carrier's mass is the harmonic mean over directions.", "The distance to the next band is the least at one k-point, among the states within 0.1 eV of the edge.", "A density-of-states mass is that of one band with both spins which would hold as many carriers.", "The moments are held in their order, which a real crystal may have lost at 300 K. Another order, even of nearly the same energy, can halve or double a heavy mass.", "Values are capped at 50 mₑ. A heavier mass is only rough, and the interpolation's noise can make it far too light.", "In reality an actinide's 5f bands are much changed by spin–orbit coupling and by correlation, which are left out, so the figures for any edge that is made of them are only a rough guide.", "Coordinates of k are in the reciprocal axes of the conventional cell.", "The remaining notes are on the crystal's structure and ground state.", "A partly filled 5f shell has several states in r²SCAN, and a calculation can end in one that is up to 0.1 eV per atom above the lowest, with another gap and another ranking of the magnetic orders.", "r²SCAN puts the filled 5f levels of plutonium too high and the empty ones too low, so the real gap may be much wider than r²SCAN's, as it was by 1.5 to 2 eV in our tests of three dioxides.", "With spin–orbit coupling a gap in r²SCAN+rVV10 is usually too narrow, so it needn't be nearer the real one than the gap without.", "r²SCAN+rVV10 can choose the wrong magnetic order, or give one to a crystal that really has none."], "caution": "Some of these results are doubtful; see the notes after them.", "structure": {"cell": {"a": 7.314, "b": 7.662, "c": 12.868, "beta": 124.17}, "sites": [["Rb", "4e", 0.2307, 0.063, 0.7499], ["Na", "2a", 0, 0, 0], ["Pu", "2d", 0.5, 0, 0.5], ["Cl", "4e", 0.1587, 0.1974, 0.4594], ["Cl", "4e", 0.2673, 0.7043, 0.4616], ["Cl", "4e", 0.3254, 0.0145, 0.2495]], "relaxed_in": "r²SCAN+rVV10", "starting_structure": "a calculated one from the Alexandria database"}, "values": {"electron_mass_mₑ": "over 50", "electron_masses_by_direction_mₑ": {"along b": 46, "at 18° from the normal to the bc plane": "over 50", "at 18° from c": "over 50"}, "electron_density_of_states_mass_mₑ": 21, "effective_density_of_conduction_states_at_300_K_per_cm3": 2.4e+21, "conduction_bottom_at": "zone-boundary point k = (0, 0.5, 0.5)", "distance_to_the_next_conduction_band_of_its_spin_eV": 0.0, "distance_to_the_conduction_bottom_of_the_other_spin_eV": 1.64, "hole_mass_mₑ": "over 50", "hole_masses_by_direction_mₑ": {"at 6° from c": "over 50", "along b": "over 50", "at 6° from the normal to the bc plane": "over 50"}, "hole_density_of_states_mass_mₑ": 25, "effective_density_of_valence_states_at_300_K_per_cm3": 3.1e+21, "valence_top_at": "Γ", "distance_to_the_next_valence_band_of_its_spin_eV": 0.0, "distance_to_the_valence_top_of_the_other_spin_eV": 2.64}, "ground_state": {"method": "r²SCAN+rVV10", "program": "dft", "energy_above_hull_meV_per_atom": 26, "magnetic_order": "ferromagnetic", "kind_of_order_is_decided_in_this_method": false}, "notes_on_the_results": {"notes": ["Electrons, whose edge lies at the zone-boundary point k = (0, 0.5, 0.5): 45.6 mₑ along b, 73 at 18° from the normal to the bc plane and 340 at 18° from c, with a harmonic mean of 78. Their density-of-states mass, that of one band with both spins which would hold as many carriers as all their valleys do, is 20.6 mₑ. Two bands of one spin meet at the edge, to within 5 meV. The other spin's edge lies about 1.64 eV higher.", "The valence band comes within 0.02 eV of its top at the zone-boundary point k = (0, 0.5, 0.5) too.", "Holes, whose edge lies at Γ: 6000 mₑ at 6° from c, 10000 along b and 16000 at 6° from the normal to the bc plane, with a harmonic mean of 9200. Their band comes within 0.02 eV of that edge at the zone-boundary point k = (0, 0.5, 0.5), where the gap counts as direct. Their density-of-states mass, that of one band with both spins which would hold as many carriers as all their valleys do, is 24.7 mₑ. At the edge's own wavevector, the next band of its spin lies 0.01 eV lower. Among the states within 0.1 eV of the edge, that vertical distance falls to zero. The other spin's edge lies about 2.64 eV lower.", "HSE06 puts the conduction bottom at zone-boundary point k = (0.5, 0, 0), so the electrons' masses may differ from these.", "The gap of these bands, 1.15 eV, is well under HSE06's, 3.71, so their edges may be other states than the real ones, or have other shapes.", "The interpolation failed our checks on a uniform k-mesh of 96 points, so these masses are from one of 672, with any finer points near the band edges.", "The remaining notes are on the crystal's structure and ground state.", "The ground state's moments on plutonium are the spins alone, without the orbital moments that spin–orbit coupling brings. The real moments on plutonium, and their order, may be quite different, or they may vanish.", "The magnetic order is undecided, since the lowest states are too close to rank with confidence."], "on_the_method": {"known_error": "We have no test on magnets or on bands as narrow as its electrons' and holes', whose masses depend strongly on the functional, and whose real carriers often hop as small polarons."}}, "run_times": {"this_property": ["r²SCAN+rVV10 single point with band energies, 17 runs (20 atoms, 72 k-points, spin-polarised): from 3.7 min (bands at 2 k-points) to 16 min (bands at 404 k-points) on 16 vCPUs (Intel Xeon), summing to 2.5 h.", "BoltzTraP2, band interpolation and Boltzmann transport, 3 runs (20 atoms, 10 bands): from 3 s (193 irreducible k-points) to 23 s (1,000 irreducible k-points) on 4 vCPUs (AMD EPYC), summing to 30 s.", "Together these used 39 vCPU-hours."]}}